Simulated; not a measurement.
{"formula": "YNiSi3", "space_group": "Cmmm", "property": "sound speeds, the Debye temperature, and rough estimates of the thermal conductivity", "method": {"name": "Christoffel's equation for sound, starting from the crystal as relaxed in r²SCAN", "program": "dft", "run_in": "r²SCAN", "by_quantity": ["Debye temperature, longitudinal speed of sound, transverse speed of sound: r²SCAN, from the elastic constants"], "in_general": "The elastic constants, from strained cells in the ground state's own method, give the speeds and the Debye temperature. Cahill's model gives the conductivity of a glass, and Slack's formula a rough one for the crystal, with no scattering calculated and the anharmonicity guessed from Poisson's ratio. In our test on 51 measured crystals, with r²SCAN's elastic constants, Slack's was typically off by a factor of 2.6, either way. The ground state's own program gives the stresses. Our own scripts fit the elastic constants to them, and apply the published formulas."}, "caution": "Some of these results are doubtful; see the notes after them.", "structure": {"cell": {"a": 3.925, "b": 20.932, "c": 3.955}, "sites": [["Y", "4i", 0, 0.1687, 0], ["Ni", "4j", 0, 0.3902, 0.5], ["Si", "4i", 0, 0.4438, 0], ["Si", "4j", 0, 0.0562, 0.5], ["Si", "4j", 0, 0.2824, 0.5]], "relaxed_in": "r²SCAN", "starting_structure": "a calculated one from the Materials Project"}, "values": {"longitudinal_sound_speed_of_a_polycrystal_in_km/s": 7.31, "shear_sound_speed_of_a_polycrystal_in_km/s": 4.44, "Debye_mean_of_the_sound_speeds_in_km/s": 4.89, "highest_sound_speed_in_any_direction_in_km/s": 8.19, "lowest_sound_speed_in_any_direction_in_km/s": 4.1, "acoustic_impedance_of_a_polycrystal_in_MRayl": 34.6, "Debye_temperature_from_the_elastic_constants_in_K": 575, "least_lattice_thermal_conductivity_at_300_K_by_Cahill's_model_in_W/(m_K)": 1.15, "lattice_thermal_conductivity_at_300_K_by_Slack's_formula_in_W/(m_K)": null}, "notes_on_the_results": {"notes": ["Sound, from the elastic constants by the DFT code's r²SCAN: in a polycrystal 7.31 km/s lengthwise and 4.44 in shear, from a bulk modulus of 128 GPa, a shear modulus of 93.5 GPa and a density of 4.74 g/cm³. Its acoustic impedance is 34.6 MRayl.", "The three waves' speeds in km/s are 7.24, 4.66 and 4.10 along a; 8.19, 4.66 and 4.37 along b; 6.83, 4.37 and 4.10 along c. Over all directions they range from 4.10 to 8.19.", "Debye temperature: 575 K, from a mean speed of 4.89 km/s, which is over the single crystal's directions and weights the slowest waves most.", "Cahill's model gives 1.15 W/(m K) at 300 K for the conductivity that its lattice would have as a glass, which is roughly the least that it could have.", "In r²SCAN it is a metal, whose electrons carry and scatter heat, so Slack's estimate is left out.", "A strain moves atoms by up to 0.08 Å, so a constant may depend on the strain's size."]}, "run_times": {"this_calculation": ["r²SCAN relaxation in a fixed cell for the elastic constants, 3 runs (10 atoms, 17×17×17 k-mesh): from 2.9 min (5 steps) to 4.8 min (7 steps) on 16 vCPUs (AMD EPYC), summing to 12 min.", "r²SCAN relaxation in a fixed cell for the elastic constants, 4 runs (10 atoms, 17×17×17 k-mesh): from 35 s (3 steps) to 2.5 min (8 steps) on one H100 GPU, summing to 6.7 min.", "r²SCAN single point for the elastic constants (10 atoms, 17×17×17 k-mesh): 19 s on 16 vCPUs (AMD EPYC).", "Together these used 3.4 vCPU-hours and 6.7 min of an H100."]}}